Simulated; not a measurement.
{"formula": "Ba3Ag2", "space_group": "I4/mmm", "property": "orbital make-up of the electronic states", "method": {"name": "r²SCAN+rVV10, with Löwdin's projections of the states", "program": "our DFT code", "known_error": "In our tests on 61 crystals, our DFT code and VASP agreed within 0.05 eV on a centre and 1 point on a share nine times in ten, but another choice of orbitals often changes a share by 10 to 60% of itself, and typically moves a centre by 0.1 eV, or by 0.3 for an early metal's d and 0.7 for a metal's p."}, "notes": ["Our DFT code projects the states on free atoms' orbitals, made orthogonal by Löwdin's method, and our own script averages over energy, so counts and shares are approximate.", "A shell's centre is the mean energy of the middle 80% of its filled states, over all its element's atoms, and its marks are the means around their 10% and 90% points. Its count includes its share of the bonds, so a formally empty shell has one too.", "Energies are from the Fermi level, and states are counted down to −12 eV, or −17 for Ba 5p. A shell may have gaps between its marks, so its centre is a mean and needn't be a level. Weight in a distant band can pull a mark far out, and the centre too.", "Densities of states are of both spins, and are converged to about 5%, except beside narrow peaks and in dips. Those at the Fermi level are averaged over about 0.1 eV, so beside a steep edge they take in its tail.", "The rest of the states lies in shells that aren't named, such as most elements' outer s, or in no orbital, as between the atoms. Most metals' empty p shells aren't projected on, so their neighbours' counts and shares take in part of that weight.", "The empty d shell of Ba is projected on for the shares, and not for the counts.", "The d shell of Ba is wide enough to take in part of the neighbours' states, so its weight at the Fermi level can be too high.", "These states are calculated without spin–orbit coupling, which would split Ba 5p."], "values": {"filled_shells": {"Ba 5p": {"electrons_per_atom": 6.0, "centre_eV": -14.43, "lower_mark_eV": -14.7, "upper_mark_eV": -14.1}, "Ag 4d": {"electrons_per_atom": 9.9, "centre_eV": -4.91, "lower_mark_eV": -5.1, "upper_mark_eV": -4.7}}, "states_at_the_fermi_level_per_eV_per_atom": 0.96, "mean_states_per_eV_per_atom_in_ranges_from_the_fermi_level": {"−1.5 to 0 eV": 0.52, "−0.3 to 0 eV": 0.69, "0 to 0.3 eV": 1.08, "0 to 1.5 eV": 1.13}, "shares_at_the_fermi_level_percent": {"Ba 5d": 73, "Ag 4d": 1, "the rest": 26}, "states_at_the_fermi_level_per_eV_per_atom_of_its_element": {"Ba 5d": 1.16, "Ag 4d": 0.034}}, "structure": {"cell": {"a": 4.081, "c": 23.189}, "sites": [["Ba", "2a", 0, 0, 0], ["Ba", "4e", 0, 0, 0.1701], ["Ag", "4e", 0, 0, 0.412]], "relaxed_in": "r²SCAN+rVV10", "starting_structure": "a calculated one from the Alexandria database"}, "ground_state": {"method": "r²SCAN+rVV10", "program": "our DFT code", "energy_above_hull_meV_per_atom": 16, "magnetic_order": "none"}, "notes_on_the_results": {"notes": ["Within 1.5 eV of the Fermi level the density of states, per eV and atom and averaged over about 0.1 eV, is highest (1.70) at +1.30 eV. Within 1.5 eV of the Fermi level it is lowest (0.065) at the lower end of that range.", "The remaining notes are on the crystal's structure and ground state.", "Another structure of this formula, one from the Materials Project in space group R-3, lies 10 meV per atom below the crystal."]}, "run_times": {"this_property": ["Our DFT code, r²SCAN+rVV10 single point with density of states, 2 runs (5 atoms, 9×9×9 k-mesh, 16×16×16 k-mesh for the density of states): 24 s each on 16 vCPUs (AMD EPYC).", "Of these, the runs added for the analysis of the shells (methods run: r²SCAN+rVV10) used 6.4 vCPU-minutes.", "Of these, the runs added for the analysis of the Fermi level (methods run: r²SCAN+rVV10) used 6.4 vCPU-minutes.", "A calculation may also rest on runs that weren't added for it."]}}